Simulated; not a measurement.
{"formula": "FeNiRuAl", "space_group": "F-43m", "property": "optical response and colour of a metal", "method": {"name": "r²SCAN", "program": "dft", "known_error": "In our tests on 21 metals, its reflectance near 633 nm missed the measured one by 4 percentage points in the median, but by 19 to 28 in copper, TiN and AuAl₂, and in an earlier test by 38 in VN."}, "notes": ["The spectrum is that of independent particles, without local fields or spin–orbit coupling. The free electrons' damping isn't calculated, but taken as 0.1 eV. The transitions between bands are smeared by 0.1 eV, and their lifetimes, which would smooth peaks and dips, are left out.", "A reflectance is a flat surface's at normal incidence, and the colour is that of its mirror reflection in daylight. They and ε are means over polarisations. The film is free-standing and has that mean ε, and the sunlight is AM1.5G. The sphere is far smaller than the wavelength, and a value for a range is a mean over photon energy.", "These are the figures of the magnetic order that is given, and can change much with that order. The plasma energy and colour can be far off if the moments are false.", "The lowest plasmon is taken as the first energy at which ε₁ rises through zero with an ε₂ under 2, or under 5 if that zero is sharp. The strongest peak of energy loss can lie far higher. Over 8 eV ε₁ often grazes zero, so the plasmon can be many eV wide, and another zero could have counted. Its energy hasn't been tested against measurement.", "The remaining notes are on the crystal's structure and ground state.", "r²SCAN puts the magnetic metals Cr, Fe and Co too low in energy beside many of their compounds, so one that has been made can seem unstable, most of all where that element is among its competing phases.", "r²SCAN can give a metal moments that are too large, or that the real one lacks, and can choose the wrong order."], "caution": "The crystal's structure or ground state is in some doubt; see the notes after the results.", "structure": {"cell": {"a": 5.852}, "sites": [["Fe", "4a", 0, 0, 0], ["Ni", "4c", 0.25, 0.25, 0.25], ["Ru", "4d", 0.75, 0.75, 0.75], ["Al", "4b", 0.5, 0.5, 0.5]], "relaxed_in": "r²SCAN", "starting_structure": "a calculated one from the Open Quantum Materials Database"}, "values": {"unscreened_plasma_energy_of_free_electrons_eV": 4.79, "lowest_plasmon_eV": 18.94, "interband_onset_eV": null, "reflectance_percent": {"450 nm": 56, "550 nm": 55, "633 nm": 55, "650 nm": 55}, "permittivity_at_633_nm": {"ε1": 8.7, "ε2": 27}, "interband_ε2": {"0.5 eV": 28, "0.75 eV": 21, "1 eV": 12, "1.25 eV": 14, "1.5 eV": 22, "2 eV": 27, "3 eV": 20, "5 eV": 7.4}, "colour_CIELAB": {"L*": 79, "a*": 0, "b*": -2, "C*": 2}, "sunlight_absorbed_by_an_opaque_piece_percent": 44, "daylight_through_a_10_nm_film_percent": 16, "absorption_of_a_small_sphere_in_water_um2_per_um3": {"400 to 700 nm": 10, "700 to 1350 nm": 5.2}, "mean_interband_ε2_from_800_to_2500_nm": 18}, "ground_state": {"method": "r²SCAN", "program": "dft", "energy_above_hull_meV_per_atom": 24, "magnetic_order": "ferromagnetic"}, "notes_on_the_results": {"notes": ["The mean ε₁ first rises through zero at 1.04 eV, but with an ε₂ of 13 that is too damped to count as a plasmon. The lowest zero that is sharp, or has little loss, is the plasmon at 18.94 eV.", "Up to 8 eV, the mean ε₂ of the transitions between bands has local peaks of 27 at 2.0 eV and 7.8 at 5.1 eV. It is already over 1 at 0.3 eV, the lowest energy that is looked at, so no onset is given. A clear window, in which it stays under 1 just above the plasmon, is looked for only where the plasmon lies under 5 eV.", "Between 0.5 and 5 eV, a small sphere of it in water absorbs with its most prominent peak at 4.56 eV, where its cross-section for each volume is 70 μm² per μm³ and ε is −1.5 + 6.3i. The sphere's plasmon needs ε₁ near −3.5 and a small ε₂.", "The remaining notes are on the crystal's structure and ground state.", "The ground state leaves out spin–orbit coupling, which is strong on Ru, and can change or remove the moments, and with them the order and any gap."]}, "run_times": {"this_property": ["r²SCAN single point with independent-particle optics (4 atoms, 16×16×16 k-mesh, 62 bands, k·p interpolation between the k-points, spin-polarised): 70 s on 4 vCPUs (AMD EPYC)."]}}